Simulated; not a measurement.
{"formula": "ScVAl", "space_group": "Imma", "property": "electric field gradients and quadrupole couplings", "method": {"name": "r²SCAN", "program": "dft", "known_error": "In our tests on 74 crystals, none a known magnet or with a U, 83 quadrupole couplings lay typically 10% from the measured ones, but small ones can be far off, and in four salts with nearly degenerate d orbitals Fe's Mössbauer splittings were mostly 1.6 to 3 times too large."}, "notes": ["The gradients are for atoms at rest. Vzz is the tensor's principal value of largest size. A coupling is the size of eQVzz/h, for the isotope's tabulated quadrupole moment Q (Stone, IAEA, INDC(NDS)-0833, 2021).", "The gradients are those of the magnetic state, whose order, uneven filling of the orbitals or slight distortion can give a site a gradient or an asymmetry that the structure's symmetry forbids. Where it makes a site's atoms differ, the largest is given. An NQR line leaves out the hyperfine field of that order, which would split it.", "The remaining notes are on the crystal's structure and ground state.", "r²SCAN's large moments on V made several metals' volumes over 5% too large in our tests."], "caution": "Some of these results are doubtful; see the notes after them.", "values": {"sites": {"Sc": {"Vzz_1e21_V_per_m2": -1.82, "asymmetry": 0.12, "isotope": "45Sc", "quadrupole_coupling_size_MHz": 9.66, "highest_NQR_line_MHz": 2.07}, "V": {"Vzz_1e21_V_per_m2": 2.44, "asymmetry": 0.93, "isotope": "51V", "quadrupole_coupling_size_MHz": 3.06, "highest_NQR_line_MHz": 0.595}, "Al": {"Vzz_1e21_V_per_m2": 2.9, "asymmetry": 0.57, "Vzz_axis": "at 86° to its shortest bond (to V)", "isotope": "27Al", "quadrupole_coupling_size_MHz": 10.3, "highest_NQR_line_MHz": 2.92}}}, "structure": {"cell": {"a": 5.2, "b": 5.421, "c": 7.726}, "sites": [["Sc", "4e", 0, 0.25, 0.617], ["V", "4c", 0.25, 0.25, 0.25], ["Al", "4a", 0, 0, 0]], "relaxed_in": "r²SCAN", "starting_structure": "a calculated one from the Alexandria database"}, "ground_state": {"method": "r²SCAN", "program": "dft", "energy_above_hull_meV_per_atom": 20, "magnetic_order": "antiferromagnetic"}, "notes_on_the_results": {"notes": ["By Löwdin's projections, Al's p orbital along the axis of Vzz holds 0.79 electrons, and the two across it 1.01 each on average. These counts move charge from anions to cations, so they compare only between sites with like neighbours, and to about 0.03 electron. In our tests such counts followed large changes of a gradient, but not always those of about 10%.", "At Sc and V, a coarser mesh of k-points may change the gradient by up to a quarter, or by 0.04 × 10²¹ V/m² where it is small.", "Where the asymmetry is near 1, Vzz's sign and axis say little.", "The remaining notes are on the crystal's structure and ground state.", "Only some starts reach its moments, and DFT often gives such a metal moments that the real one lacks, so this one's may not be real."]}, "run_times": {"this_property": ["r²SCAN single point with electric field gradients, 2 runs (12 atoms, spin-polarised): 17 s (420 k-points) and 25 s (840 k-points) on 16 vCPUs (AMD EPYC).", "r²SCAN single point (12 atoms, 420 k-points, spin-polarised): 19 s on 16 vCPUs (AMD EPYC).", "Together these used 16 vCPU-minutes."]}}